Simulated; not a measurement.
{"step": "H2O* + O* → 2 OH*", "covered_by": "O*, 12 in the cell, or 11.8 a nm²", "face": "Ru(0001)", "about": "Part of a network of reactions for the thermal atomic layer deposition of Ru on itself. The slab was cut from the crystal at rev-vdW-DF2's lattice (a = 2.711, c = 4.276 Å), and is 6.4 Å thick, with its lowest 50% of atoms held. In rev-vdW-DF2's tests of this slab with Cl, CO and an adatom, a finer k-mesh than the energies' moved an energy of adsorption by up to 0.01 eV (0.5%), a wider cell (where the site was the same) by 0.01 eV (0.6%), and more held layers by 0.07 eV (3.3%), where the percentages are of those energies' mean size.", "method": "Plane-wave PAW DFT in our DFT code. rev-vdW-DF2 made the structures and vibrations, from starts that learned potentials proposed, and r²SCAN+rVV10, optB88-vdW and RPBE are single points on those structures. optB88-vdW is close kin to rev-vdW-DF2, so their agreement shows little. RPBE has no dispersion, so it binds large fragments too weakly, to the slab and to each other. A star marks what is adsorbed. Energies are electronic, with no zero-point energy unless they say so. PET-MAD ran with D3 dispersion. The slab is Ru64, with its lowest 32 atoms held, in a cell of 1.02 nm² by 22.5 Å, with a dipole correction. Its k-mesh is 2×2 shifted for structures and 3×3 shifted for energies, which are extrapolated from a Gaussian smearing of 0.2 eV. Each energy had a search for lower electronic states. rev-vdW-DF2's also tested for a magnet, and the other methods have spin only where it found one. In a bond or a structure the slab's atoms are marked (s) and the layer's (l), and z is from the slab's highest atom under the layer alone. Atoms count as bonded within 1.22 times the sum of their covalent radii plus 0.1 Å, and hollows of different stacking aren't told apart. Wavenumbers are with the slab held still, so by the reduced mass the stretch of a bond to one of its atoms is too low, by up to about half where that atom is much the lighter. The layer is held still too, so the stretch of a heavy atom's bond to one of its light atoms can be several times too low. The layer's copies are spectators, and whatever the equation names is added to them. Every structure has that same count, which stay whole on the slab but are arranged anew, and its energy is taken against the layer alone, as its own search arranged it, which needn't be the lowest way. What is added can squeeze the spectators into the rest of a small cell, which can cost more than on a wide face at this coverage. Only a metal atom that is added, bare or in a complex, may bond to spectators, and not if one of its ligands is their like. Any other bond to one counts as another species, and so as another step. Whether such a layer would form, or last at a process's temperature, isn't tested here. Each reactant and product is at its lowest found, in a cell of its own with the whole layer.", "the_layer_alone_in_rev-vdW-DF2": {"copies_by_their_bonds": {"O to 3 Ru": 12}}, "search": "The learned potential PET-MAD began 18 scans and 40 guesses with the bonds half made, tried tops in 64 further arrangements of the spectators, and refined the lowest. Another search began from a low pose of H2O* that DFT had relaxed. DFT tried only the lowest few paths, and a lower one may exist. Moves between sites, of the spectators too, are taken to be faster than the step.", "known_errors": ["Against 15 barriers of small molecules on Ru, Rh, Ir and NiAl, derived from measurements (three are those of functionals that match molecular beams, one of them RPBE), the mean absolute error was 0.41 eV (46% of the mean size) in rev-vdW-DF2, 0.50 (55%) in r²SCAN+rVV10, 0.35 (39%) in optB88-vdW and 0.16 (18%) in RPBE. On average rev-vdW-DF2 put the 7 from the gas 0.56 eV (77%) too low, the 5 splittings on the surface 0.29 eV (31%) too low and the 3 recombinations 0.28 eV (22%) too high. In rev-vdW-DF2, 29 differences between them of over 0.2 eV (0.87 on average) were 58% off, and 86% had the right sign. So rev-vdW-DF2 missed our pass mark (0.2 eV and 25%, with differences under 50% off and 85% right in sign). RPBE met it. Trends between faces are barely tested. No measured case had a halogen, a precursor or a large ligand, or was on Mo or a silicide.", "That check is of clean faces. Among spectators only two values were checked, water's binding among O on Ru and CO's barrier to burning among O on Rh (with 0.44 of a layer, against the measured 0.5), and the mean absolute error was 0.18 eV (20% of the mean size) in rev-vdW-DF2, 0.33 (37%) in r²SCAN+rVV10, 0.18 (21%) in optB88-vdW and 0.27 (30%) in RPBE. These are too few for a pass.", "A lower arrangement may exist. A fragment that is no step's reactant has seldom had such a start.", "Of 161 random states and tops on covered faces, a search twice as long from another seed found one lower by over 0.1 eV for 29 (18%), by 1.12 eV at most, and only a higher one for 25. It found one for 1 of the 2 that had none.", "In 14 random cases with no spin in the narrower cells, VASP's r²SCAN+rVV10 gave the saddles' heights over their two ends within 0.008 eV of this program's on average (1.0% of their mean size), and 0.04 eV at worst."], "outcome": "The top is a saddle that was converged on DFT's forces, with a negative curvature along its mode. DFT relaxations from its two sides gave the structures before and after it. Those could stop at 0.05 eV/Å, so either may be a shelf and no true minimum.", "top_above_the_reactants_eV": {"covered": {"rev-vdW-DF2": 0.85, "optB88-vdW": 0.96}, "clean": {"rev-vdW-DF2": 0.53, "r²SCAN+rVV10": 0.61, "optB88-vdW": 0.54, "RPBE": 0.57}}, "top_above_the_products_eV": {"covered": {"rev-vdW-DF2": 0.47, "r²SCAN+rVV10": 0.45, "optB88-vdW": 0.53, "RPBE": 0.66, "range": "0.21 eV, 40% of their mean size (0.08 eV without RPBE)"}, "clean": {"rev-vdW-DF2": 0.33, "r²SCAN+rVV10": 0.43, "optB88-vdW": 0.33, "RPBE": 0.18}}, "reaction_energy_eV": {"covered": {"rev-vdW-DF2": 0.38, "optB88-vdW": 0.43, "signs": "agree"}, "clean": {"rev-vdW-DF2": 0.2, "r²SCAN+rVV10": 0.18, "optB88-vdW": 0.21, "RPBE": 0.39}}, "rise_of_the_top_from_the_clean_face_eV": {"rev-vdW-DF2": 1.23, "r²SCAN+rVV10": 1.18, "optB88-vdW": 1.24, "RPBE": 1.36, "range": "0.18 eV, 14% of their mean size (0.06 eV without RPBE)", "signs": "agree"}, "rates": {"about": "By transition-state theory, at kT/h over the highest in free energy of the top and the two sides, with no tunnelling, diffusion or count of equivalent paths. Where two fragments meet, a constant is per site, and is to be multiplied by both coverages. The adsorbate's atoms vibrate harmonically on a rigid slab, with imaginary modes and those under 50 cm⁻¹ raised to that, which understates the entropy of what is loosely bound. They leave out the layer's own vibrations and the entropy of its arrangements.", "°C": [200, 300, 400], "forward": {"rev-vdW-DF2_zero_point_change_to_the_top_eV": -0.12, "rev-vdW-DF2_prefactor_over_the_top_at_300_°C_per_s": "2.5e+12", "log10_rate_constant_per_s": {"rev-vdW-DF2": [4.6, 6.0, 6.9], "r²SCAN+rVV10": [6.1, 7.2, 8.0], "optB88-vdW": [3.5, 5.0, 6.1], "RPBE": [0.7, 2.8, 4.2], "range": [5.4, 4.4, 3.8], "range_without_RPBE": [2.6, 2.2, 1.9]}}, "backward": {"rev-vdW-DF2_zero_point_change_to_the_top_eV": -0.11, "rev-vdW-DF2_prefactor_over_the_top_at_300_°C_per_s": "5.4e+12", "log10_rate_constant_per_s": {"rev-vdW-DF2": [8.8, 9.5, 10.0], "r²SCAN+rVV10": [9.0, 9.7, 10.1], "optB88-vdW": [8.2, 9.0, 9.6], "RPBE": [6.8, 7.9, 8.6], "range": [2.2, 1.8, 1.5], "range_without_RPBE": [0.8, 0.7, 0.5]}}}, "in_rev-vdW-DF2": {"apart": {"H2O*": "O to 1 Ru", "O*": "O to 3 Ru", "OH*": "O to 2 Ru"}, "along_the_path": {"before": {"eV_against_the_top_on_the_structures_mesh": -0.38, "parting_O1–H2_Å": 0.98, "forming_H2–O4_Å": 2.3, "bonded": "O to 1 Ru; O to 3 Ru"}, "top": {"eV_against_the_top_on_the_structures_mesh": 0.0, "forming_H2–O4_Å": 1.22, "bonded": "O to 1 Ru; O to 2 Ru"}, "after": {"eV_against_the_top_on_the_structures_mesh": -0.05, "parting_O1–H2_Å": 1.5, "forming_H2–O4_Å": 1.04, "bonded": "O to 1 Ru; O to 2 Ru"}}, "at_the_top": {"bonds_to_the_slab_Å": {"O1–Ru(s)": [2.08], "O4–Ru(s)": [2.02, 2.02]}, "own_bonds_Å": {"O1–H3": 0.98, "H2–O4": 1.22}, "bader_charge_e": -0.76, "bader_charges_e": {"O1": -1.06, "H2": 0.61, "H3": 0.57, "O4": -0.88}, "work_function_eV": {"the_layer_alone": 6.48, "with_it": 6.33}, "wavenumbers_cm-1": "803i 168 191 366 449 547 568 665 806 1303 1524 3605", "to_the_nearest_spectators_Å": ["H3–O(l) 2.40", "O4–O(l) 2.76", "O4–O(l) 2.77"]}}, "run_times": ["a search for a fragment's layers with the learned potential PET-MAD (82 atoms): 707 s on 16 vCPUs (AMD EPYC).", "anneals by molecular dynamics, and relaxations with a learned potential, and not DFT (76 atoms): 113 s on one shared H100.", "relaxations with a learned potential, and not DFT (76 atoms): 1 s on one shared H100.", "rev-vdW-DF2 relaxation of a slab in our DFT code, 4 runs (76 atoms): 34 to 38 s each on 16 vCPUs (AMD EPYC).", "rev-vdW-DF2 single point on a slab in our DFT code, with a search for lower electronic states, 3 runs (76 to 80 atoms): 17 to 233 s each on 16 vCPUs (AMD EPYC).", "a search for a fragment's poses with the learned potential PET-MAD (67 atoms): 61 s on 16 vCPUs (AMD EPYC).", "a search for a step's saddles with the learned potential PET-MAD, 3 runs (68 to 80 atoms): 681 to 894 s each on 16 vCPUs (AMD EPYC).", "a search for a fragment's poses among spectators with the learned potential PET-MAD (79 atoms): 110 s on 16 vCPUs (AMD EPYC).", "rev-vdW-DF2 search for a saddle and its ends in our DFT code, with the learned potential PET-MAD choosing the steps, 2 runs (80 atoms): 242 to 341 s each on 16 vCPUs (AMD EPYC).", "r²SCAN+rVV10 single point on a slab in our DFT code, with a search for lower electronic states, 2 runs (76 to 80 atoms): 132 to 135 s each on 16 vCPUs (AMD EPYC).", "optB88-vdW single point on a slab in our DFT code, with a search for lower electronic states, 2 runs (76 to 80 atoms): 44 to 68 s each on 16 vCPUs (AMD EPYC).", "RPBE single point on a slab in our DFT code, with a search for lower electronic states, 2 runs (76 to 80 atoms): 33 to 89 s each on 16 vCPUs (AMD EPYC, Intel Xeon).", "rev-vdW-DF2 force constants of an adsorbate by finite differences in our DFT code (80 atoms): 482 s on 16 vCPUs (Intel Xeon)."]}